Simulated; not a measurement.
{"formula": "Ni6SiSe2", "space_group": "I4mm", "property": "plasma frequency and Fermi velocity", "method": {"name": "r²SCAN", "program": "The DFT code and BoltzTraP2 26.3.1", "known_error": "In our tests on 28 metals, its plasma frequencies missed the measured ones by 13% in the median and were mostly too high, most of all in the magnets Fe and FeSn, at 1.7 and 2.6 times the measured."}, "notes": ["BoltzTraP2 interpolated the bands from 826 irreducible k-points. The sums over the Fermi surface are at 300 K, without spin–orbit coupling. The plasma frequency is Drude's, unscreened. All electrons are taken to have one mean free path λ, which isn't calculated. Correlations that make electrons heavier are left out.", "These are the figures of the magnetic order that is given, and can change much with that order."], "caution": "The crystal's structure or ground state is in some doubt; see the notes after the results.", "structure": {"cell": {"a": 3.551, "c": 18.23}, "sites": [["Ni", "2a", 0, 0, 0], ["Ni", "2a", 0, 0, 0.299], ["Ni", "4b", 0, 0.5, 0.0915], ["Ni", "4b", 0, 0.5, 0.4082], ["Si", "2a", 0, 0, 0.4984], ["Se", "2a", 0, 0, 0.1733], ["Se", "2a", 0, 0, 0.8175]], "relaxed_in": "r²SCAN", "starting_structure": "a calculated one from the Materials Project"}, "values": {"plasma_frequency_eV": 2.32, "rms_fermi_velocity_1e5_m_per_s": 2.58, "resistivity_times_mean_free_path_1e-16_ohm_m2": 26.0, "lowest_plasma_frequency_eV": 1.02, "highest_plasma_frequency_eV": 2.75, "resistivity_times_mean_free_path_along_best_axis_1e-16_ohm_m2": 18.8, "resistivity_times_mean_free_path_along_worst_axis_1e-16_ohm_m2": 113, "spin_polarisation_of_current_percent": 8}, "ground_state": {"method": "r²SCAN", "program": "dft", "energy_above_hull_meV_per_atom": 52, "magnetic_order": "ferrimagnetic"}, "notes_on_the_results": {"notes": ["The plasma frequency is 2.75 eV in the ab plane and 1.02 along c, with a root mean square of 2.32.", "The resistivity times λ is 18.8 × 10⁻¹⁶ Ω m² in the ab plane and 113 along c, with a harmonic mean of 26.0.", "The mean plasma frequency is 1.70 eV for the majority spin and 1.57 eV for the minority spin, which add in squares. In these sums the two spins have 0.22 and 0.17 states per eV and atom, with root-mean-square velocities of 2.54 and 2.63 × 10⁵ m/s. With one relaxation time, the current's spin polarisation is 8%, in favour of the majority spin.", "The remaining notes are on the crystal's structure and ground state.", "DFT often gives a metal weak moments that the real one lacks, so this one's may not be real."]}, "run_times": {"this_property": ["r²SCAN single point with band energies, 7 runs (18 atoms, 400 k-points, spin-polarised): from 2.2 min (bands at 275 k-points) to 3.8 min (bands at 320 k-points) on 16 vCPUs (AMD EPYC), summing to 20 min.", "BoltzTraP2, band interpolation and Boltzmann transport, 3 runs (18 atoms, 20 bands): from 4 s (112 irreducible k-points) to 6 s (826 irreducible k-points) on 4 vCPUs (Intel Xeon), summing to 14 s.", "Together these used 5.5 vCPU-hours."]}}